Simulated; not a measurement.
{"formula": "RbAgMn2Br6", "space_group": "C2/c", "property": "electric field gradients and quadrupole couplings", "method": {"name": "r²SCAN+U+rVV10 (U = 1.7 eV on Mn)", "program": "dft", "known_error": "In our tests on 74 crystals, none a known magnet or with a U, 83 quadrupole couplings lay typically 10% from the measured ones, but small ones can be far off, and in four salts with nearly degenerate d orbitals Fe's Mössbauer splittings were mostly 1.6 to 3 times too large."}, "notes": ["The gradients are for atoms at rest. Vzz is the tensor's principal value of largest size. A coupling is the size of eQVzz/h, for the isotope's tabulated quadrupole moment Q (Stone, IAEA, INDC(NDS)-0833, 2021). A site's number counts its element's sites in the structure's order.", "The gradients are those of the magnetic state, whose order, uneven filling of the orbitals or slight distortion can give a site a gradient or an asymmetry that the structure's symmetry forbids. Where it makes a site's atoms differ, the largest is given. An NQR line leaves out the hyperfine field of that order, which would split it.", "The remaining notes are on the crystal's structure and ground state.", "In our tests on five chlorides and bromides, the gap in r²SCAN with a U was up to 1.5 eV too narrow.", "r²SCAN+U+rVV10 can choose the wrong magnetic order, or give one to a crystal that really has none."], "caution": "Some of these results are doubtful; see the notes after them.", "structure": {"cell": {"a": 14.478, "b": 12.43, "c": 7.885, "beta": 111.8}, "sites": [["Rb", "4e", 0, 0.1614, 0.25], ["Ag", "4e", 0, 0.8121, 0.25], ["Mn", "8f", 0.1871, 0.4387, 0.2142], ["Br", "8f", 0.1269, 0.0511, 0.6584], ["Br", "8f", 0.139, 0.2657, 0.0452], ["Br", "8f", 0.1235, 0.4113, 0.4771]], "relaxed_in": "r²SCAN+U+rVV10 (U = 1.7 eV on Mn)", "starting_structure": "a calculated one from the Alexandria database"}, "values": {"sites": {"Rb": {"Vzz_1e21_V_per_m2": -2.77, "asymmetry": 0.21, "isotope": "87Rb", "quadrupole_coupling_size_MHz": 8.95, "highest_NQR_line_MHz": 4.51}, "Ag": {"Vzz_1e21_V_per_m2": -5.51, "asymmetry": 0.04}, "Mn": {"Vzz_1e21_V_per_m2": 1.58, "asymmetry": 0.74, "isotope": "55Mn", "quadrupole_coupling_size_MHz": 12.6, "highest_NQR_line_MHz": 3.48}, "Br1": {"Vzz_1e21_V_per_m2": 18.9, "asymmetry": 0.31, "Vzz_axis": "at 20° to its shortest bond (to Mn)", "isotope": "79Br", "quadrupole_coupling_size_MHz": 141, "highest_NQR_line_MHz": 71.5}, "Br2": {"Vzz_1e21_V_per_m2": 23.0, "asymmetry": 0.35, "Vzz_axis": "at 21° to its shortest bond (to Mn)", "isotope": "79Br", "quadrupole_coupling_size_MHz": 172, "highest_NQR_line_MHz": 87.6}, "Br3": {"Vzz_1e21_V_per_m2": -17.2, "asymmetry": 0.85, "Vzz_axis": "at 90° to its shortest bond (to Mn)", "isotope": "79Br", "quadrupole_coupling_size_MHz": 129, "highest_NQR_line_MHz": 71.7}}}, "ground_state": {"method": "r²SCAN+U+rVV10", "program": "dft", "energy_above_hull_meV_per_atom": 103, "magnetic_order": "antiferromagnetic"}, "notes_on_the_results": {"notes": ["By Löwdin's projections, Br1's p orbital along the axis of Vzz holds 1.80 electrons, and the two across it 1.93 each on average; Br2's p orbital along the axis of Vzz holds 1.77 electrons, and the two across it 1.93 each on average; Br3's p orbital along the axis of Vzz holds 1.96 electrons, and the two across it 1.83 each on average. These counts move charge from anions to cations, so they compare only between sites with like neighbours, and to about 0.03 electron. In our tests an imbalance of under 0.2 electron followed the gradient poorly.", "Where the asymmetry is near 1, Vzz's sign and axis say little.", "The remaining notes are on the crystal's structure and ground state.", "The crystal's relaxation moved far from the starting structure."]}, "run_times": {"this_property": ["r²SCAN+U+rVV10 single point with electric field gradients (20 atoms, 60 k-points, spin-polarised): 79 s on 16 vCPUs (Intel Xeon).", "r²SCAN+U+rVV10 single point (20 atoms, 60 k-points, spin-polarised): 2.0 min on 16 vCPUs (Intel Xeon).", "Together these used 53 vCPU-minutes."]}}